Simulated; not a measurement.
{"formula": "Ba2PmPaS6", "space_group": "P2_1/c", "property": "band gap", "method": {"name": "HSE06, without phonons or spin–orbit coupling, but for the values that name the coupling", "program": "our DFT code", "known_error": "In our three tests on gaps that end in an empty f level, HSE06 without spin–orbit coupling lay 0 to 1.1 eV above the measured optical gap."}, "notes": ["Real 4f levels can lie within the gap, and absorb light below it.", "Coordinates of k are in the reciprocal axes of the conventional cell.", "The remaining notes are on the crystal's structure and ground state.", "Few compounds of Pa have been made, so a missing competing phase is likelier than usual.", "Pm is calculated as trivalent, with its 4f electrons held in the core, so their moment and levels are left out. Its PAW file is pslibrary's, regenerated with an added f projector that was set by agreement with VASP.", "The ground state's values with spin–orbit coupling are our DFT code's without it, plus the changes that VASP finds in r²SCAN, since our DFT code can't add it with our PAW files that hold 4f electrons in the core."], "caution": "The crystal's structure or ground state is in some doubt; see the notes after the results.", "values": {"band_gap_eV": 3.16, "gap_type": "direct", "valence_top_at": "zone-boundary point k = (0.5, 0, −1)", "conduction_bottom_at": "zone-boundary point k = (0.5, 0, −1)", "least_direct_gap_eV": 3.16, "band_gap_with_spin_orbit_eV": 2.91, "least_direct_gap_with_spin_orbit_eV": 2.92}, "structure": {"cell": {"a": 7.213, "b": 7.546, "c": 12.658, "beta": 124.76}, "sites": [["Ba", "4e", 0.2686, 0.0665, 0.7497], ["Pm", "2a", 0, 0, 0], ["Pa", "2d", 0.5, 0, 0.5], ["S", "4e", 0.1628, 0.0248, 0.2571], ["S", "4e", 0.2523, 0.6927, 0.048], ["S", "4e", 0.3608, 0.2074, 0.0503]], "relaxed_in": "r²SCAN+rVV10", "starting_structure": "a calculated one from the Alexandria database"}, "ground_state": {"method": "r²SCAN+rVV10", "program": "our DFT code", "energy_above_hull_meV_per_atom": 0, "band_gap_eV": 2.29, "band_gap_with_spin_orbit_eV": 2.04, "magnetic_order_without_4f_moments": "none"}, "notes_on_the_results": {"notes": ["The gap with spin–orbit coupling is HSE06's, less the 0.25 eV that the coupling takes from the gap in VASP's r²SCAN on this structure. That is only an estimate, and may be too wide, since VASP's band edges weren't searched for. The least direct gap with it is estimated in the same way. The coupling can't be added in our DFT code, since our PAW files with 4f electrons in the core are only scalar-relativistic.", "The remaining notes are on the crystal's structure and ground state.", "The ground state's band edges weren't searched for again with spin–orbit coupling, so its gap with that may be too wide."]}, "run_times": {"this_property": ["Our DFT code, HSE06 single point with band energies (20 atoms, 24 k-points, bands at 8 k-points): 8.8 min on 32 vCPUs (Intel Xeon)."]}}